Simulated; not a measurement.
{"formula": "La8RuPd2C", "space_group": "P2/m", "property": "Bader charges", "method": {"name": "r²SCAN, with Bader's analysis of the density", "program": "our DFT code", "known_error": "In our tests on over 100 crystals, our DFT code's and VASP's mean charges of an element differed by 0.01 e in the median, and by about 0.3 e at most, in perchlorates, where our DFT code's match a calculation with all the electrons."}, "notes": ["Sites are numbered by element in the order of the structure's list, and are given only where an element's atoms differ by 0.05 e or more.", "A Bader charge is not an oxidation state: in a salt it's usually smaller, and in an alloy it also counts how the atoms share the space.", "Our own script averages the atoms' charges, and gives any maximum of the density on a bond between two like atoms of a non-metal or metalloid to those atoms.", "Electrons between the atoms, as in an electride, count as an atom's unless the density has a maximum there."], "values": {"mean_charges_e": {"La": 0.98, "Ru": -2.12, "Pd": -1.81, "C": -2.06}, "charges_of_unlike_sites_e": {"La1": 0.99, "La2": 0.86, "La3": 1.03}, "mean_basin_volumes_Å3": {"La": 32.1, "Ru": 36.6, "Pd": 35.6, "C": 19.5}}, "structure": {"cell": {"a": 6.789, "b": 8.294, "c": 6.823, "beta": 91.46}, "sites": [["La", "2m", 0.2616, 0, 0.3321], ["La", "2n", 0.2508, 0.5, 0.3008], ["La", "4o", 0.2083, 0.2654, 0.8416], ["Ru", "1a", 0, 0, 0], ["Pd", "2l", 0.5, 0.2582, 0.5], ["C", "1b", 0, 0.5, 0]], "relaxed_in": "r²SCAN", "starting_structure": "a calculated one from the Alexandria database"}, "ground_state": {"method": "r²SCAN", "program": "our DFT code", "energy_above_hull_meV_per_atom": 93, "magnetic_order": "none"}, "run_times": {"this_property": ["Our DFT code, r²SCAN single point with Bader charges (12 atoms, 240 k-points): 18 s on 16 vCPUs (AMD EPYC)."]}}